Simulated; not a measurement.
{"formula": "LaInO3", "space_group": "P6_3cm", "property": "surface energy and band edges", "of": {"face": "(1 1 -2 0)", "termination": "InO2, with La2O2 at 1.10 Å beneath it as cut"}, "method": {"name": "r²SCAN on a slab, with HSE06 for the band edges that are marked so", "program": "dft", "known_error": "In our tests on ten faces, ionisation energies were on average 0.4 eV off in HSE06 and 0.8 in r²SCAN, and up to 1.1 and 1.7 too low (MgO), and seven faces' affinities 0.3 and 0.4 eV off on average, and up to 0.9 and 1.2; the surface energy is untested."}, "notes": ["The band edges are the crystal's own, and leave out the face's states in the gap.", "The cut breaks 8.4 La–O (2.43 to 2.47 Å) and 4.2 In–O (2.21 to 2.22 Å) bonds per nm², for the two new faces together.", "The slab is bare and stoichiometric. A learned potential (PET-OMat) chose its cut and starting positions, from which r²SCAN relaxed it, with its middle held. A reconstruction may have been missed.", "The remaining notes are on the crystal's structure and ground state.", "The gap in r²SCAN is typically 20 to 30% too narrow, by our tests."], "structure": {"cell": {"a": 6.61, "c": 12.437}, "sites": [["La", "2a", 0, 0, 0], ["La", "4b", "1/3", "2/3", 0.0302], ["In", "6c", 0.3337, 0, 0.2682], ["O", "2a", 0, 0, 0.2886], ["O", "4b", "1/3", "2/3", 0.2524], ["O", "6c", 0.3136, 0, 0.1012], ["O", "6c", 0.3531, 0, 0.4347]], "relaxed_in": "r²SCAN", "starting_structure": "a calculated one from the Alexandria database", "slab": {"atoms": 180, "thickness_A": 19.8, "surface_cell": {"a": 11.45, "b": 12.44, "gamma": 90.0}}}, "values": {"surface_energy_J_per_m2": 0.78, "ionisation_energy_eV": 5.89, "electron_affinity_eV": 3.18, "ionisation_energy_hse06_eV": 6.52, "electron_affinity_hse06_eV": 2.88, "gap_at_face_eV": 2.38, "filled_surface_states_above_valence_top_eV": 0.33, "tensile_surface_stress_averaged_over_directions_N_per_m": 0.7, "outer_atoms_move_out_from_slab_middle_A": {"O": -0.03, "In": -0.31}}, "ground_state": {"method": "r²SCAN", "program": "dft", "energy_above_hull_meV_per_atom": 25, "magnetic_order": "none"}, "notes_on_the_results": {"notes": ["The remaining notes are on the crystal's structure and ground state.", "The crystal lies 25 meV per atom above another structure of this formula, a measured one (COD 2013696) in space group Pnma."]}, "run_times": {"this_property": ["The learned potential PET-OMat, first guess at the structure, which DFT may not use (30 atoms): 10 s on 4 vCPUs (AMD EPYC).", "The learned potential PET-OMat, screening and relaxations of candidate slabs, 5 runs: from 10 s (at most 128 atoms) to 8.6 min (at most 128 atoms, 10 faces) on 16 vCPUs (AMD EPYC), summing to 21 min.", "r²SCAN relaxation in a fixed cell, 6 runs (cell with vacuum): from 34 s (60 atoms, 6 k-points, 6 steps) to 3.9 min (240 atoms, 2 k-points, 6 steps) on 16 vCPUs (AMD EPYC), summing to 10 min.", "r²SCAN single point, 9 runs (cell with vacuum): from 32 s (120 atoms, 2 k-points) to 4.3 min (240 atoms, 4 k-points) on 16 vCPUs (AMD EPYC), summing to 16 min.", "r²SCAN single point, 4 runs: from 28 s (30 atoms, 32 k-points) to 74 s (30 atoms, 48 k-points) on 4 vCPUs (AMD EPYC), summing to 3.3 min.", "r²SCAN single point with band energies, 3 runs (cell with vacuum): from 1.8 min (90 atoms, 8 k-points, bands at 14 k-points) to 16 min (240 atoms, 4 k-points, bands at 14 k-points) on 16 vCPUs (AMD EPYC), summing to 24 min.", "r²SCAN single point with band energies (30 atoms, 32 k-points, bands at 1 k-point): 19 s on 4 vCPUs (AMD EPYC).", "HSE06 single point with band energies (30 atoms, 32 k-points, bands at 1 k-point): 53 s on 16 vCPUs (AMD EPYC).", "HSE06 single point, 3 runs (cell with vacuum): from 57 s (60 atoms, 2 k-points) to 3.2 min (150 atoms, 1 k-point) on 16 vCPUs, summing to 7.4 min.", "Together these used 22 vCPU-hours.", "These runs were for 3 cuts of its faces together."]}}